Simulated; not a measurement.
{"formula": "Sr2Zn4InAl3", "space_group": "P-4m2", "property": "optical response and colour of a metal", "method": {"name": "r²SCAN", "program": "dft", "known_error": "In our tests on 21 metals, its reflectance near 633 nm missed the measured one by 4 percentage points in the median, but by 19 to 28 in copper, TiN and AuAl₂, and in an earlier test by 38 in VN."}, "notes": ["The spectrum is that of independent particles, without local fields or spin–orbit coupling. The free electrons' damping isn't calculated, but taken as 0.1 eV. The transitions between bands are smeared by 0.1 eV, and their lifetimes, which would smooth peaks and dips, are left out.", "A reflectance is a flat surface's at normal incidence, and the colour is that of its mirror reflection in daylight. They and ε are means over polarisations. The film is free-standing and has that mean ε, and the sunlight is AM1.5G. The sphere is far smaller than the wavelength, and a value for a range is a mean over photon energy. The dip is the lowest clear local minimum from 390 to 750 nm, and its place is only rough.", "The lowest plasmon is taken as the first energy at which ε₁ rises through zero with an ε₂ under 2, or under 5 if that zero is sharp. The strongest peak of energy loss can lie far higher. Over 8 eV ε₁ often grazes zero, so the plasmon can be many eV wide, and another zero could have counted. Its energy hasn't been tested against measurement."], "structure": {"cell": {"a": 4.395, "c": 11.089}, "sites": [["Sr", "2g", 0, 0.5, 0.2415], ["Zn", "1a", 0, 0, 0], ["Zn", "1b", 0.5, 0.5, 0], ["Zn", "2g", 0, 0.5, 0.6448], ["In", "1c", 0.5, 0.5, 0.5], ["Al", "1d", 0, 0, 0.5], ["Al", "2g", 0, 0.5, 0.8752]], "relaxed_in": "r²SCAN", "starting_structure": "a calculated one from the Alexandria database"}, "values": {"unscreened_plasma_energy_of_free_electrons_eV": 5.92, "least_unscreened_plasma_energy_over_polarisations_eV": 5.78, "polarisation_of_plasmon_and_onset": "none, as they are those of the mean ε", "lowest_plasmon_eV": 11.95, "interband_onset_eV": null, "reflectance_percent": {"450 nm": 53, "550 nm": 58, "633 nm": 53, "650 nm": 51}, "permittivity_at_633_nm": {"ε1": -1.2, "ε2": 22}, "dip_in_reflectance": {"wavelength_nm": 690, "reflectance_percent": 50}, "interband_ε2": {"0.5 eV": 32, "0.75 eV": 23, "1 eV": 13, "1.25 eV": 14, "1.5 eV": 17, "2 eV": 21, "3 eV": 17, "5 eV": 4.0}, "plasmonic_quality_−ε1/ε2_at_633_nm": 0.05, "colour_CIELAB": {"L*": 80, "a*": -2, "b*": 3, "C*": 4}, "sunlight_absorbed_by_an_opaque_piece_percent": 37, "daylight_through_a_10_nm_film_percent": 23, "width_of_hyperbolic_range_eV": 0.0, "absorption_of_a_small_sphere_in_water_um2_per_um3": {"400 to 700 nm": 14, "700 to 1350 nm": 7.6}, "mean_interband_ε2_from_800_to_2500_nm": 19}, "ground_state": {"method": "r²SCAN", "program": "dft", "energy_above_hull_meV_per_atom": 49, "magnetic_order": "none"}, "notes_on_the_results": {"notes": ["The free electrons' plasma energy is 5.92 eV (6.0 across c and 5.8 along c). The mean ε₁ first rises through zero at 1.69 eV, but with an ε₂ of 16 that is too damped to count as a plasmon. The lowest zero that is sharp, or has little loss, is the plasmon at 11.95 eV.", "Up to 8 eV, the mean ε₂ of the transitions between bands has a local peak of 22 at 2.0 eV. It is already over 1 at 0.3 eV, the lowest energy that is looked at, so no onset is given. A clear window, in which it stays under 1 just above the plasmon, is looked for only where the plasmon lies under 5 eV.", "At 633 nm, by axis, ε is −3.6 + 29i across c and 3.7 + 8.9i along c. Depending on the polarisation, it reflects 62% across c and 35% along c, a contrast of 27 points.", "Between 0.5 and 5 eV, a small sphere of it in water absorbs with its most prominent peak at 1.68 eV, where its cross-section for each volume is 14 μm² per μm³ and ε is −3.7 + 7.4i for the polarisation that absorbs most. By 5 eV that cross-section has risen further, to 119. The sphere's plasmon needs ε₁ near −3.5 and a small ε₂.", "From 1.90 eV to 2.88 eV, ε₁ is negative for one polarisation and positive for another, and that is the widest of several such stretches. But to count as hyperbolic it has to be larger in size than ε₂ in both, and no such range is 0.05 eV wide. Within that stretch it comes nearest at 2.16 eV, where ε is −9.5 + 23i across c and 5.6 + 13i along c."]}, "run_times": {"this_property": ["r²SCAN single point with independent-particle optics (10 atoms, 294 k-points, 147-point k-mesh for the optics, 118 bands, k·p interpolation between the k-points): 65 s on 4 vCPUs (AMD EPYC)."]}}